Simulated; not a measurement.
{"formula": "CuIn0.125B0.875Se2", "space_group": "I-42d", "property": "random alloy", "of": {"alloy": "CuIn1-xBxSe2", "x": 0.875}, "method": {"name": "r²SCAN on a special quasirandom cell of 96 atoms, at 0 K and without the entropy of mixing; the gap is HSE06's without spin–orbit coupling, self-consistent on one k-point, plus what a dense mesh adds in the end members, and with degenerate band edges averaged", "program": "The DFT code, and icet 4.0 for the arrangement", "known_error": "In our tests on 14 alloys of tetrahedral semiconductors, the gap (with spin–orbit coupling, where that was calculated) was on average 0.2 eV narrower than the measured one (mostly at low temperature)."}, "notes": ["The gap with spin–orbit coupling is HSE06's, less the 0.03 eV that the coupling takes from the end members' gaps in r²SCAN, in proportion.", "In our tests two codes' mixing energies differed by up to 1.3 meV per atom, which here would be 0.05 eV in the interaction parameter.", "The cell holds only 3 In atoms, so it is a rough stand-in for a random alloy, above all for the bowing.", "The distances are means over each shared site's 4 nearest atoms."], "values": {"band_gap_eV": 2.4, "band_gap_with_spin_orbit_eV": 2.37, "gap_type": "direct", "valence_top_at": "Γ", "conduction_bottom_at": "Γ", "bowing_at_this_x_eV": 0.4, "end_members_gaps_in_this_structure_eV": {"CuInSe2": 0.76, "CuBSe2": 2.39}, "mixing_energy_meV_per_atom": 32.8, "interaction_parameter_eV_per_shared_site": 1.2, "formation_energy_eV_per_atom": -0.2, "density_g_per_cm3": 5.73, "volume_Å3_per_atom": 17.78, "volume_above_vegards_law_percent": 0.1, "mean_nearest_neighbour_distances_Å": {"In–Se": 2.53, "B–Se": 2.1}}, "structure": {"cell": {"a": 5.347, "c": 9.951}, "sites": [["Cu", "4a", 0, 0, 0], [{"In": 0.125, "B": 0.875}, "4b", 0, 0, 0.5], ["Se", "8d", 0.2864, 0.25, 0.125]], "relaxed_in": "r²SCAN", "starting_structure": "one between the relaxed CuInSe2 and CuBSe2, both begun in the structure of CuInSe2, which is a measured one from the Crystallography Open Database"}, "ground_state": {"method": "r²SCAN", "program": "dft", "energy_above_hull_meV_per_atom": 70}, "notes_on_the_results": {"notes": ["Two conduction states at Γ cross in this series. One is zinc blende's s-like state, which is the lower of the two in CuInSe2. The cations' order folds the other to Γ from zinc blende's zone boundary, and it's the lower in CuBSe2, whose least gap needn't be at Γ. This cell's edge is the folded one, by an unfolding of its semilocal levels onto zinc blende, with the shift that HSE06 gives them in the end members. So its gap at Γ is direct only by folding, and probably absorbs light weakly. The bowing is taken between the end members' HSE06 gaps to that same state, which are 2.78 eV in CuInSe2 and 2.39 in CuBSe2.", "Among measured and predicted phases the hull is of Cu3BSe4 (I-42m), BSe (C2/m) and Cu2InSe3 (Cc), and lies 37 meV per atom below the end members in this structure, from which the mixing energy is taken.", "The structure is the supercell's average, in CuInSe2's symmetry, and the atoms lie up to 0.52 Å from its sites. A learned potential took the relaxation's first steps, and DFT finished it.", "The formation energy is relative to fcc Cu, α-rhombohedral B, tetragonal In and trigonal Se."]}, "run_times": {"this_property": ["r²SCAN single point, 3 runs (8 atoms): from 9 s (200 k-points, light settings) to 31 s (75 k-points, spin-polarised) on 4 vCPUs, summing to 60 s.", "r²SCAN single point (8 atoms, 200 k-points, spin-polarised, light settings): 14 s on 16 vCPUs (Intel Xeon).", "r²SCAN single point (8 atoms, 432 k-points): 3 s on one H100 GPU.", "r²SCAN relaxation (8 atoms, 200 k-points, 4 steps): 15 s on 16 vCPUs (Intel Xeon).", "r²SCAN single point with band energies, 2 runs (8 atoms, 245 k-points): 20 s (bands at 105 k-points) and 96 s (bands at 336 k-points) on 16 vCPUs (Intel Xeon).", "r²SCAN single point with band energies (8 atoms, 245 k-points, bands at 3 k-points): 26 s on 4 vCPUs (AMD EPYC 7R43).", "The learned potential PET-MAD, first guess at the structure, which DFT may not use (8 atoms): 18 s on 4 vCPUs (AMD EPYC).", "r²SCAN single point, 5 runs (8 atoms): from 9 s (75 k-points, spin-polarised) to 14 s (96 k-points) on 4 vCPUs (AMD EPYC), summing to 56 s.", "r²SCAN relaxation, 3 runs (8 atoms, 75 k-points): from 6 s (2 steps) to 11 s (6 steps) on 4 vCPUs (AMD EPYC), summing to 27 s.", "r²SCAN relaxation (96 atoms, 2×2×2 k-mesh, 4 steps): 2.1 min on 16 vCPUs (AMD EPYC).", "r²SCAN single point with band energies, 4 runs (8 atoms): from 6 s (12 k-points, bands at 3 k-points) to 12 s (75 k-points, bands at 61 k-points) on 4 vCPUs (AMD EPYC), summing to 33 s.", "r²SCAN single point with band energies (96 atoms, 1 k-point, bands at 1 k-point): 22 s on 16 vCPUs (AMD EPYC).", "The learned potential PET-MAD, relaxations of the shaken end members, with the choice of their supercell (96 atoms): 34 s on 4 vCPUs (AMD EPYC).", "HSE06 single point with band energies, 4 runs (8 atoms, bands at 3 k-points): from 13 s (12 k-points) to 23 s (75 k-points) on 16 vCPUs, summing to 77 s.", "icet and the learned potential PET-MAD, search for a special quasirandom structure, and its relaxation to start DFT from (96 atoms): 3.2 min on 4 vCPUs (AMD EPYC).", "r²SCAN+SOC single point with band energies, 2 runs (8 atoms, 12 k-points, bands at 3 k-points): 16 to 22 s each on 4 vCPUs (AMD EPYC).", "HSE06 single point with unfolded bands (96 atoms, 1 k-point, bands at 1 k-point): 13 min on 32 vCPUs (AMD EPYC).", "HSE06 single point with unfolded bands, 2 runs (8 atoms, 12 k-points, bands at 2 k-points): 54 s to 1.8 min each on 16 vCPUs (Intel Xeon).", "r²SCAN single point with unfolded bands, 3 runs (bands at 2 k-points): from 6 s (8 atoms, 12 k-points) to 4.1 min (96 atoms, 1 k-point) on 16 vCPUs (Intel Xeon), summing to 4.6 min.", "Together these used 11 vCPU-hours and 3 s of an H100.", "Its runs, timed or not, include those on its pure end members."]}}